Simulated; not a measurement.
{"formula": "MnFe2Ru", "space_group": "F-43m", "property": "optical response and colour of a metal", "method": {"name": "r²SCAN", "program": "dft", "known_error": "In our tests on 21 metals, its reflectance near 633 nm missed the measured one by 4 percentage points in the median, but by 19 to 28 in copper, TiN and AuAl₂, and in an earlier test by 38 in VN."}, "notes": ["The spectrum is that of independent particles, without local fields or spin–orbit coupling. The free electrons' damping isn't calculated, but taken as 0.1 eV. The transitions between bands are smeared by 0.1 eV, and their lifetimes, which would smooth peaks and dips, are left out.", "A reflectance is a flat surface's at normal incidence, and the colour is that of its mirror reflection in daylight. They and ε are means over polarisations. The film is free-standing and has that mean ε, and the sunlight is AM1.5G. The sphere is far smaller than the wavelength, and a value for a range is a mean over photon energy. The dip is the lowest clear local minimum from 390 to 750 nm, and its place is only rough.", "These are the figures of the magnetic order that is given, and can change much with that order. The plasma energy and colour can be far off if the moments are false. Its magnetic order, with its orbitals, has less symmetry than the structure, and so adds to any difference between polarisations. Domains, or warmth, would average that part out.", "The lowest plasmon is taken as the first energy at which ε₁ rises through zero with an ε₂ under 2, or under 5 if that zero is sharp. The strongest peak of energy loss can lie far higher. Over 8 eV ε₁ often grazes zero, so the plasmon can be many eV wide, and another zero could have counted. Its energy hasn't been tested against measurement.", "The remaining notes are on the crystal's structure and ground state.", "r²SCAN puts the magnetic metals Cr, Fe and Co too low in energy beside many of their compounds, so one that has been made can seem unstable, most of all where that element is among its competing phases.", "r²SCAN can give a metal moments that are too large, or that the real one lacks, and can choose the wrong order."], "caution": "The crystal's structure or ground state is in some doubt; see the notes after the results.", "values": {"unscreened_plasma_energy_of_free_electrons_eV": 3.29, "polarisation_of_plasmon_and_onset": "in the direction in which the crystal conducts best", "lowest_plasmon_eV": 15.13, "interband_onset_eV": null, "reflectance_percent": {"450 nm": 59, "550 nm": 64, "633 nm": 64, "650 nm": 63}, "permittivity_at_633_nm": {"ε1": -2.4, "ε2": 35}, "dip_in_reflectance": {"wavelength_nm": 410, "reflectance_percent": 58}, "interband_ε2": {"0.5 eV": 107, "0.75 eV": 69, "1 eV": 49, "1.25 eV": 35, "1.5 eV": 35, "2 eV": 34, "3 eV": 20, "5 eV": 8.3}, "plasmonic_quality_−ε1/ε2_at_633_nm": 0.07, "colour_CIELAB": {"L*": 84, "a*": 0, "b*": 4, "C*": 4}, "sunlight_absorbed_by_an_opaque_piece_percent": 36, "daylight_through_a_10_nm_film_percent": 14, "width_of_hyperbolic_range_eV": null, "absorption_of_a_small_sphere_in_water_um2_per_um3": {"400 to 700 nm": 11, "700 to 1350 nm": 3.6}, "mean_interband_ε2_from_800_to_2500_nm": 54}, "structure": {"cell": {"a": 5.903}, "sites": [["Mn", "4a", 0, 0, 0], ["Fe", "4b", 0.5, 0.5, 0.5], ["Fe", "4c", 0.25, 0.25, 0.25], ["Ru", "4d", 0.75, 0.75, 0.75]], "relaxed_in": "r²SCAN", "starting_structure": "a calculated one from the Alexandria database"}, "ground_state": {"method": "r²SCAN", "program": "dft", "energy_above_hull_meV_per_atom": 120, "magnetic_order": "antiferromagnetic"}, "notes_on_the_results": {"notes": ["The free electrons' plasma energy is 3.29 eV (3.6 at 35° from b, 3.6 at 45° from c and 2.6 at 55° from b). The plasmon is given for light polarised in the direction in which the crystal conducts best. That polarisation's ε₁ first rises through zero at 1.48 eV, but with an ε₂ of 33 that is too damped to count as a plasmon. The lowest zero that is sharp, or has little loss, is the plasmon at 15.13 eV.", "For light polarised in the direction in which the crystal conducts best, the ε₂ of the transitions between bands is already over 1 at 0.3 eV, the lowest energy that is looked at, so no onset is given. A clear window, in which it stays under 1 just above the plasmon, is looked for only where the plasmon lies under 5 eV.", "At 633 nm, by axis, ε is −4.8 + 35i at 45° from a, −4.8 + 35i at 35° from b and 2.4 + 36i at 55° from b. Depending on the polarisation, the reflectance runs from 62 to 64%, a contrast of 3 points by the unrounded values.", "The absorption of a small sphere of it in water has no strong, clear peak between 0.5 and 5 eV, but rises to 63 μm² per μm³ by 5 eV. The sphere's plasmon needs ε₁ near −3.5 and a small ε₂.", "From 0.43 eV to 1.47 eV, ε₁ is negative for one polarisation and positive for another, and that is the widest of several such stretches. But to count as hyperbolic it has to be larger in size than ε₂ in both, and no such range is 0.05 eV wide. Within that stretch it comes nearest at 1.12 eV, where ε is −17 + 42i at 35° from b and 14 + 36i at 55° from b.", "The order of its spins splits polarisations that the structure makes alike, so its contrast between polarisations and any hyperbolic range may owe something to that order, and aren't given as values.", "The remaining notes are on the crystal's structure and ground state.", "The crystal's relaxation moved far from the starting structure.", "The crystal's relaxation began in space group I-4m2 with 4 atoms in the primitive cell, and ended within 0.03 Å of the higher symmetry of space group F-43m.", "In its magnetic order, a distortion strains the crystal by up to 1.5% and shifts atoms by up to 0.03 Å, which is averaged out in the structure that is given."]}, "run_times": {"this_property": ["r²SCAN single point with independent-particle optics (8 atoms, 864 k-points, 73 empty bands, k·p interpolation between the k-points, spin-polarised): 41 min on 16 vCPUs (Intel Xeon)."]}}